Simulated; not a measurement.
{"formula": "CaTi3(BO3)4", "space_group": "C2", "property": "piezoelectric response", "method": {"name": "r²SCAN+U (U = 1.4 eV on Ti), from the Berry phases and stresses of strained cells, the Born charges and the vibrations at Γ, at 0 K", "program": "dft", "known_error": "In our tests of r²SCAN on three crystals like wurtzite, d₃₃ was 2 to 20% from the measured one, and a soft crystal's coefficients, or those whose electrons' and atoms' parts largely cancel, can be much further off; none of those tests was on a magnet."}, "notes": ["The remaining notes are on the crystal's structure and ground state.", "r²SCAN+U can choose the wrong magnetic order, or give one to a crystal that really has none.", "A U can give moments to a compound with one d electron that really has none, as it does the metal SrVO₃, and VO₂, whose ions really pair.", "With a U, an order of the d orbitals can distort a crystal far more than it really does."], "caution": "Some of these results are doubtful; see the notes after them.", "values": {"largest_longitudinal_e_C_per_m2": null, "largest_longitudinal_d_pC_per_N": null, "largest_shear_d_pC_per_N": null, "size_of_hydrostatic_d_pC_per_N": null, "largest_longitudinal_g_mV_m_per_N": null, "largest_thickness_coupling_k2_percent": null, "largest_shear_thickness_coupling_k2_percent": null, "largest_clamped_film_e31f_C_per_m2": null, "largest_harvesting_figure_GPa": null, "e_C_per_m2": null, "d_pC_per_N": null}, "structure": {"cell": {"a": 7.598, "b": 9.569, "c": 6.117, "beta": 112.7}, "sites": [["Ca", "2a", 0, 0, 0], ["Ti", "2a", 0, 0.4435, 0], ["Ti", "4c", 0.2248, 0.7671, 0.5489], ["B", "2b", 0, 0.0457, 0.5], ["B", "2b", 0, 0.4917, 0.5], ["B", "4c", 0.2197, 0.72, 0.0553], ["O", "2b", 0, 0.6331, 0.5], ["O", "2b", 0, 0.9013, 0.5], ["O", "4c", 0.0592, 0.4198, 0.3442], ["O", "4c", 0.0865, 0.1126, 0.3708], ["O", "4c", 0.1702, 0.7973, 0.2076], ["O", "4c", 0.193, 0.5763, 0.0296], ["O", "4c", 0.1973, 0.2854, 0.0829]], "relaxed_in": "r²SCAN+U (U = 1.4 eV on Ti)", "starting_structure": "a calculated one from the Alexandria database"}, "ground_state": {"method": "r²SCAN+U", "program": "dft", "energy_above_hull_meV_per_atom": 13, "magnetic_order": "antiferromagnetic", "kind_of_order_is_decided_in_this_method": false}, "notes_on_the_results": {"notes": ["No reliable coefficients were found. A vibration at Γ is imaginary, at 195i cm⁻¹, so in r²SCAN+U the crystal would distort, unless zero-point motion or heat holds it. The response to a strain is given only at a minimum. That vibration's kinetic energy is 73% O and 23% Ti. Moving the atoms along the vibration at 195i cm⁻¹ would lower the space group to P1.", "The remaining notes are on the crystal's structure and ground state.", "The crystal's relaxation began in space group R32 with 20 atoms in the primitive cell, and didn't keep that symmetry.", "Against the structure on which the magnetic orders were first compared, the lowest one's relaxation shifts atoms by up to 0.10 Å."]}, "run_times": {"this_property": ["r²SCAN+U finite-difference Γ-point phonons with their ground state (40 atoms, 108 k-points, spin-polarised): 2.8 h on 16 vCPUs (Intel Xeon).", "r²SCAN+U single point with Berry-phase polarisation, 67 runs (40 atoms, 144 k-points, spin-polarised): 79 s to 6.6 min each on 16 vCPUs, summing to 4.4 h.", "HSE06 single point (40 atoms, 24 k-points, spin-polarised): 36 min on 16 vCPUs (Intel Xeon).", "HSE06 DFPT permittivity and Born charges with their ground state (40 atoms, 24 k-points, further k-points of its own for the field's response, spin-polarised): 37 min on 32 vCPUs (Intel Xeon).", "Together these used 145 vCPU-hours."]}}